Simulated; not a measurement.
{"formula": "Ti8CrGe2", "space_group": "Immm", "property": "relaxed structure and formation energy", "method": {"name": "r²SCAN", "program": "dft", "known_error": "On magnetic metals in our tests, it missed measured formation enthalpies by 0.08 eV per atom and volumes by 2% on average. Its competing phases and elements may have used any of our builds. Put on one zero, their energies agreed within 0.13 meV per atom in nine of ten, but about one magnetic run in fifty ended in another state."}, "notes": ["A learned potential took the relaxation's first steps, and DFT finished it. No distortion of lower symmetry was looked for, except any that an order of spins or orbitals brings, so the crystal may be unstable against one.", "The hull is built from a list of measured and predicted phases of these elements, in the same method. Most of those were relaxed by a learned potential and then loosely by DFT, which in a few left the potential's cell as it was.", "In our tests the cohesive energies of 22 transition metals missed by 0.4 eV per atom on average, and a compound carries its elements' errors in proportion.", "The states at the Fermi level are averaged over about 0.1 eV.", "A label such as Ti1 counts that element's sites, in the structure's order.", "The formation energy is relative to ω-Ti (lower in r²SCAN than its usual form), antiferromagnetic bcc Cr and diamond Ge.", "Our list of phases has no other structure of this formula, so none was compared.", "r²SCAN puts the magnetic metals Cr, Fe and Co too low in energy beside many of their compounds, so one that has been made can seem unstable, most of all where that element is among its competing phases. In our tests, the formation energies of CoSb, Co₂P, Zr₂Co, HfCo₂, FeGe, FeSi and Cr₃Si lay about 0.1 to 0.2 eV per atom above measured ones, but those of Pt's alloys with Cr or Fe (CrPt₃, FePt, FePt₃ and Fe₃Pt) lay about as far below.", "r²SCAN can give a metal moments that are too large, or that the real one lacks, and can choose the wrong order."], "values": {"formation_energy_eV_per_atom": -0.266, "energy_above_hull_meV_per_atom": 100, "cohesive_energy_eV_per_atom": 4.7, "band_gap_eV": 0.0, "states_at_fermi_level_per_eV_per_atom": 0.57, "unenhanced_sommerfeld_coefficient_mJ_per_K2_per_mol_of_atoms": 1.35, "density_g_per_cm3": 5.45, "volume_Å3_per_atom": 16.06, "magnetic_order": "antiferromagnetic", "kind_of_order_is_decided_in_this_method": true, "net_moment_μB_per_formula_unit": 0.0, "dimensions_of_bonding": 3, "is_polar": false, "nearest_neighbours_Å": {"Ti–Cr": 2.36, "Ti–Ge": 2.76, "Ti–Ti": 2.76}, "neighbours": {"Ti1": "8 Ti at 2.76 to 3.13 Å, 2 Cr at 2.76 Å and 2 Ge at 2.80 Å", "Ti2": "8 Ti (2 at 2.76, 2 at 2.82 and 4 at 2.84 Å), 4 Ge (2 at 2.89 and 2 at 3.00 Å) and 2 Cr at 3.22 Å", "Ti3": "1 Cr at 2.36 Å, 3 Ge (2 at 2.76 and 1 at 2.82 Å) and 8 Ti at 2.80 to 3.47 Å", "Cr": "12 Ti (4 at 2.36, 4 at 2.76 and 4 at 3.22 Å)", "Ge": "12 Ti at 2.76 to 3.00 Å [anticuboctahedron]"}, "lowest_mixture_of_other_formulas": [{"formula": "Ti2Ge", "space_group": "P-62m", "share_of_atoms": 0.545, "formation_energy_eV_per_atom": -0.67, "structure_is_from": "Alexandria"}, {"formula": "Ti", "share_of_atoms": 0.364}, {"formula": "Cr", "share_of_atoms": 0.091}], "energy_above_that_mixture_meV_per_atom": 100}, "structure": {"cell": {"a": 4.556, "b": 6.002, "c": 12.92}, "sites": [["Ti", "4g", 0, 0.261, 0], ["Ti", "4i", 0, 0, 0.1763], ["Ti", "8l", 0, 0.2332, 0.3658], ["Cr", "2b", 0, 0.5, 0.5], ["Ge", "4j", 0.5, 0, 0.3136]], "relaxed_in": "r²SCAN", "before_relaxation": {"source": "a calculated one from the Alexandria database", "space_group": "Immm", "cell": {"a": 4.555, "b": 6.02, "c": 12.91}, "sites": [["Ti", "4g", 0, 0.2605, 0], ["Ti", "4i", 0, 0, 0.1753], ["Ti", "8l", 0, 0.2325, 0.3641], ["Cr", "2b", 0, 0.5, 0.5], ["Ge", "4j", 0.5, 0, 0.3135]]}}, "run_times": {"relaxation_and_ground_state": ["The learned potential PET-OMat, first guess at the structure, which DFT may not use (11 atoms): 7 s on 4 vCPUs (AMD EPYC).", "r²SCAN single point, 10 runs (11 atoms): from 20 s (243 k-points, light settings) to 93 s (243 k-points, spin-polarised, light settings) on 4 vCPUs (Intel Xeon), summing to 8.9 min.", "r²SCAN single point, 20 runs (spin-polarised): from 12 s (11 atoms, 240 k-points, light settings) to 2.3 min (22 atoms, 240 k-points, light settings) on 16 vCPUs (Intel Xeon), summing to 16 min.", "r²SCAN relaxation, 5 runs (spin-polarised): from 23 s (11 atoms, 240 k-points, 5 steps) to 66 s (22 atoms, 96 k-points, 5 steps) on 16 vCPUs (Intel Xeon), summing to 3.5 min.", "r²SCAN single point, 6 runs (spin-polarised, light settings): from 42 s (11 atoms, 288 k-points) to 11 min (22 atoms, 216 k-points) on 16 vCPUs (Intel Xeon), summing to 32 min.", "r²SCAN single point with band energies (22 atoms, 288 k-points, bands at 147 k-points, spin-polarised): 2.5 min on 16 vCPUs (Intel Xeon).", "Together these used 15 vCPU-hours."]}}